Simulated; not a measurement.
{"formula": "Ca5YbO6", "space_group": "C2/m", "property": "plasma frequency and Fermi velocity", "method": {"name": "r²SCAN", "program": "The DFT code and BoltzTraP2 26.3.1", "known_error": "In our tests on 28 metals, its plasma frequencies missed the measured ones by 13% in the median and were mostly too high, most of all in the magnets Fe and FeSn, at 1.7 and 2.6 times the measured."}, "notes": ["BoltzTraP2 interpolated the bands from 950 irreducible k-points. The sums over the Fermi surface are at 300 K, without spin–orbit coupling. The plasma frequency is Drude's, unscreened. All electrons are taken to have one mean free path λ, which isn't calculated. Correlations that make electrons heavier are left out.", "The remaining notes are on the crystal's structure and ground state.", "r²SCAN binds trivalent Yb too weakly, by about 0.6 eV for each Yb atom beyond its usual error, and divalent YbCl₂ by 0.4, in our tests against measurement."], "caution": "Some of these results are doubtful; see the notes after them.", "structure": {"cell": {"a": 5.873, "b": 10.171, "c": 5.872, "beta": 109.48}, "sites": [["Ca", "2a", 0, 0, 0], ["Ca", "4g", 0, 0.3332, 0], ["Ca", "4h", 0, 0.1666, 0.5], ["Yb", "2d", 0, 0.5, 0.5], ["O", "4i", 0.2521, 0, 0.7483], ["O", "8j", 0.2483, 0.3346, 0.749]], "relaxed_in": "r²SCAN", "starting_structure": "a calculated one from the Open Quantum Materials Database"}, "values": {"plasma_frequency_eV": 0.78, "rms_fermi_velocity_1e5_m_per_s": 1.43, "resistivity_times_mean_free_path_1e-16_ohm_m2": 214, "lowest_plasma_frequency_eV": 0.78, "highest_plasma_frequency_eV": 0.79, "resistivity_times_mean_free_path_along_best_axis_1e-16_ohm_m2": 208, "resistivity_times_mean_free_path_along_worst_axis_1e-16_ohm_m2": 218}, "ground_state": {"method": "r²SCAN", "program": "dft", "energy_above_hull_meV_per_atom": 6, "magnetic_order": "none"}, "notes_on_the_results": {"notes": ["The plasma frequency is 0.79 eV at 11° from the normal to the ab plane and 0.78 across that direction, with a root mean square of 0.78. On their own k-mesh, these sums have 0.16 states per eV and atom at the Fermi level.", "The resistivity times λ is 208 × 10⁻¹⁶ Ω m² at 6° from [101], 216 at 6° from [10−1] and 218 along b, with a harmonic mean of 214.", "r²SCAN puts ytterbium's filled 4f states too high, so the real crystal may be a semiconductor, with no Fermi surface.", "In this method it has few carriers, whose number rests on a slight overlap of the bands, so these figures are only rough.", "The remaining notes are on the crystal's structure and ground state.", "r²SCAN puts ytterbium's filled 4f states too high, which often closes a gap. In that functional the crystal's electrons nearly fill whole bands, so the real one may well be a semiconductor.", "Spin–orbit coupling takes the ground state's density of states at the Fermi level from 0.23 to 0.00 per eV per atom."]}, "run_times": {"this_property": ["r²SCAN single point with band energies, 5 runs (12 atoms, 288 k-points): from 13 s (bands at 320 k-points) to 40 s (bands at 950 k-points) on 16 vCPUs (Intel Xeon), summing to 2.1 min.", "BoltzTraP2, band interpolation and Boltzmann transport, 3 runs (12 atoms, 9 bands): from 7 s (150 irreducible k-points) to 10 s (950 irreducible k-points) on 4 vCPUs (Intel Xeon), summing to 25 s.", "Together these used 35 vCPU-minutes."]}}